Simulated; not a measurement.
{"formula": "BiC7O2NH14S2", "space_group": "P2_1", "property": "a calculation that gave no result", "of": {"calculation": "a switching path"}, "method": {"name": "a switching path, for the crystal as relaxed in r²SCAN+rVV10", "program": "The DFT code for the ground state"}, "notes": ["The remaining notes are on the crystal's structure and ground state.", "Without spin–orbit coupling, the gap in r²SCAN+rVV10 of a compound of Pb, Bi or Po can be far wider than the real one, as it is in PbTe and Bi₂Te₃.", "With spin–orbit coupling a gap in r²SCAN+rVV10 is usually too narrow, so it needn't be nearer the real one than the gap without."], "structure": {"cell": {"a": 8.736, "b": 7.264, "c": 9.14, "beta": 110.17}, "sites": [["N", "2a", 0.1031, 0.0028, 0.255], ["H", "2a", 0.0063, 1.0381, 0.0097], ["H", "2a", 0.0125, 0.9205, 0.6458], ["H", "2a", 0.0383, 0.5892, 0.6154], ["H", "2a", 0.0289, 0.789, 0.37], ["H", "2a", 0.0906, 0.3127, 0.8307], ["H", "2a", 0.1077, 0.3892, 0.2356], ["H", "2a", 0.1104, 0.7171, 0.2252], ["H", "2a", 0.1168, 0.6521, 0.8142], ["H", "2a", 0.1819, 0.1725, 0.1065], ["H", "2a", 0.202, 0.931, 0.0837], ["H", "2a", 0.3815, 0.8055, 0.9694], ["H", "2a", 0.3668, 0.0868, 0.8012], ["H", "2a", 0.4175, 0.2659, 0.0272], ["H", "2a", 0.4596, 0.4651, 0.9379], ["Bi", "2a", 0.3987, 0.0384, 0.4374], ["C", "2a", 0.0044, 0.6412, 0.7122], ["C", "2a", 0.0338, 0.8182, 0.2546], ["C", "2a", 0.0748, 0.3283, 0.3298], ["C", "2a", 0.1243, 0.0384, 0.1042], ["C", "2a", 0.3935, 0.5649, 0.2047], ["C", "2a", 0.4543, 0.9753, 0.8107], ["C", "2a", 0.491, 0.8719, 0.9631], ["O", "2a", 0.2636, 0.5595, 0.0946], ["O", "2a", 0.4111, 0.6494, 0.3344], ["S", "2a", 0.2548, 0.3185, 0.507], ["S", "2a", 0.3558, 0.8205, 0.646]], "relaxed_in": "r²SCAN+rVV10", "starting_structure": "a measured one from the Crystallography Open Database"}, "ground_state": {"method": "r²SCAN+rVV10", "program": "dft", "energy_above_hull_meV_per_atom": 139, "magnetic_order": "none"}, "notes_on_the_results": {"notes": ["The polarisation would be the change from a reference, a non-polar structure halfway to the reversed crystal, and each near one that DFT was given couldn't be relaxed, or changed too far as it relaxed. The search went on to far references, which take a large shear, or a shift of over 1.2 Å for some atom or 0.56 Å as a root mean square, but any that DFT was given couldn't be relaxed, or changed too far as it relaxed.", "The remaining notes are on the crystal's structure and ground state.", "Its volume ends 6% smaller than in the measured structure from which it began. The calculation leaves out thermal and zero-point expansion."]}, "run_times": {"this_calculation": ["r²SCAN+rVV10 relaxation, 5 runs (54 atoms): from 24 s (75 k-points, 2 steps) to 75 s (72 k-points, 9 steps) on 16 vCPUs, summing to 4.3 min.", "r²SCAN+rVV10 relaxation, unconverged, 2 runs (54 atoms): 1.7 min (16 k-points, 30 steps) and 3.8 min (3×3×3 k-mesh, 40 steps) on 16 vCPUs (Intel Xeon).", "Together these used 2.6 vCPU-hours."]}}